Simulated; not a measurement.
{"formula": "La2FePtSi4", "space_group": "Amm2", "property": "relaxed structure and formation energy", "method": {"name": "r²SCAN", "program": "dft", "known_error": "On magnetic metals in our tests, it missed measured formation enthalpies by 0.08 eV per atom and volumes by 2% on average. Its competing phases and elements may have used any of our builds. Put on one zero, their energies agreed within 0.13 meV per atom in nine of ten, but about one magnetic run in fifty ended in another state."}, "notes": ["A learned potential took the relaxation's first steps, and DFT finished it. No distortion of lower symmetry was looked for, except any that an order of spins or orbitals brings, so the crystal may be unstable against one.", "The values with spin–orbit coupling rest on a further run, with no atom moved and the spins started along c. All the others leave it out.", "The hull is built from a list of measured and predicted phases of these elements, in the same method. Most of those were relaxed by a learned potential and then loosely by DFT, which in a few left the potential's cell as it was.", "In our tests the cohesive energies of 22 transition metals missed by 0.4 eV per atom on average, and a compound carries its elements' errors in proportion.", "The states at the Fermi level are averaged over about 0.1 eV.", "A label such as La1 counts that element's sites, in the structure's order.", "Our list of phases has no other structure of this formula, so none was compared.", "r²SCAN puts the magnetic metals Cr, Fe and Co too low in energy beside many of their compounds, so one that has been made can seem unstable, most of all where that element is among its competing phases. In our tests, the formation energies of CoSb, Co₂P, Zr₂Co, HfCo₂, FeGe, FeSi and Cr₃Si lay about 0.1 to 0.2 eV per atom above measured ones, but those of Pt's alloys with Cr or Fe (CrPt₃, FePt, FePt₃ and Fe₃Pt) lay about as far below.", "r²SCAN can give a metal moments that are too large, or that the real one lacks, and can choose the wrong order."], "values": {"formation_energy_eV_per_atom": -0.808, "energy_above_hull_meV_per_atom": 88, "cohesive_energy_eV_per_atom": 5.42, "band_gap_eV": 0.0, "states_at_fermi_level_per_eV_per_atom": 0.62, "unenhanced_sommerfeld_coefficient_mJ_per_K2_per_mol_of_atoms": 1.45, "density_g_per_cm3": 6.97, "volume_Å3_per_atom": 19.08, "magnetic_order": "antiferromagnetic", "kind_of_order_is_decided_in_this_method": true, "net_moment_μB_per_formula_unit": 0.0, "formation_energy_with_spin_orbit_eV_per_atom": -0.805, "band_gap_with_spin_orbit_eV": 0.0, "states_at_fermi_level_with_spin_orbit_per_eV_per_atom": 0.61, "dimensions_of_bonding": 3, "is_polar": true, "nearest_neighbours_Å": {"Fe–Si": 2.39, "Pt–Si": 2.4, "Si–Si": 2.42, "La–Si": 3.19}, "neighbours": {"La1 and La2": "10 Si at 3.19 to 3.28 Å, 2 Pt at 3.25 to 3.30 Å and 2 Fe at 3.24 to 3.31 Å [1 more Si at 3.66 to 3.69 Å]", "Fe": "4 Si (2 at 2.39 and 2 at 2.45 Å), 4 Pt at 2.99 Å and 4 La (2 at 3.24 and 2 at 3.31 Å)", "Pt": "4 Si (2 at 2.40 and 2 at 2.44 Å), 4 Fe at 2.99 Å and 4 La (2 at 3.25 and 2 at 3.30 Å)", "Si1 and Si4": "3 Si at 2.42 to 2.48 Å and 6 La at 3.19 to 3.21 Å", "Si2 and Si3": "2 Pt at 2.40 to 2.44 Å, 2 Fe at 2.39 to 2.45 Å, 1 Si at 2.48 Å and 4 La at 3.27 to 3.28 Å [1 more La at 3.66 to 3.69 Å]"}, "lowest_mixture_of_other_formulas": [{"formula": "La2PtSi3", "space_group": "P6/mmm", "share_of_atoms": 0.75, "formation_energy_eV_per_atom": -1.102, "structure_is_from": "our own calculations"}, {"formula": "FeSi", "space_group": "P2_13", "share_of_atoms": 0.25, "formation_energy_eV_per_atom": -0.276, "structure_is_from": "the Materials Project"}], "energy_above_that_mixture_meV_per_atom": 88}, "structure": {"cell": {"a": 4.167, "b": 4.296, "c": 17.055}, "sites": [["La", "2a", 0, 0, 0], ["La", "2b", 0.5, 0, 0.2063], ["Fe", "2a", 0, 0, 0.3521], ["Pt", "2b", 0.5, 0, 0.8536], ["Si", "2a", 0, 0, 0.6382], ["Si", "2a", 0, 0, 0.7836], ["Si", "2b", 0.5, 0, 0.4208], ["Si", "2b", 0.5, 0, 0.5661]], "relaxed_in": "r²SCAN", "before_relaxation": {"source": "a calculated one from the Open Quantum Materials Database", "space_group": "Amm2", "cell": {"a": 4.08, "b": 4.187, "c": 17.372}, "sites": [["La", "2a", 0, 0, 0], ["La", "2b", 0.5, 0, 0.2046], ["Fe", "2a", 0, 0, 0.3515], ["Pt", "2b", 0.5, 0, 0.8532], ["Si", "2a", 0, 0, 0.638], ["Si", "2a", 0, 0, 0.7809], ["Si", "2b", 0.5, 0, 0.4221], ["Si", "2b", 0.5, 0, 0.5653]]}}, "notes_on_the_results": {"notes": ["The formation energy is relative to double hcp La, ferromagnetic bcc Fe, fcc Pt and diamond Si."]}, "run_times": {"relaxation_and_ground_state": ["The learned potential PET-OMat, first guess at the structure, which DFT may not use (8 atoms): 7 s on 4 vCPUs (Intel Xeon).", "r²SCAN single point, 7 runs (8 atoms): from 16 s (192 k-points, light settings) to 31 s (240 k-points, spin-polarised, light settings) on 4 vCPUs (Intel Xeon), summing to 3.0 min.", "r²SCAN single point, 8 runs (spin-polarised): from 11 s (16 atoms, 128 k-points, light settings) to 45 s (16 atoms, 288 k-points) on 16 vCPUs (AMD EPYC), summing to 2.3 min.", "r²SCAN relaxation, 3 runs (spin-polarised): from 20 s (8 atoms, 270 k-points, 6 steps) to 46 s (16 atoms, 147 k-points, 5 steps) on 16 vCPUs, summing to 88 s.", "r²SCAN single point with band energies (16 atoms, 288 k-points, bands at 219 k-points, spin-polarised): 2.7 min on 16 vCPUs (Intel Xeon).", "r²SCAN single point with density of states (16 atoms, 75 k-points, 600-point k-mesh for the density of states, spin-polarised): 62 s on 16 vCPUs (Intel Xeon).", "r²SCAN+SOC single point with density of states (16 atoms, 75 k-points, 600-point k-mesh for the density of states): 86 s on 16 vCPUs (AMD EPYC).", "Together these used 2.6 vCPU-hours."]}}